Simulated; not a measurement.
{"formula": "Ca2PdGa7", "space_group": "P-4m2", "property": "optical response and colour of a metal", "method": {"name": "r²SCAN", "program": "dft", "known_error": "In our tests on 21 metals, its reflectance near 633 nm missed the measured one by 4 percentage points in the median, but by 19 to 28 in copper, TiN and AuAl₂, and in an earlier test by 38 in VN."}, "notes": ["The spectrum is that of independent particles, without local fields or spin–orbit coupling. The free electrons' damping isn't calculated, but taken as 0.1 eV. The transitions between bands are smeared by 0.1 eV, and their lifetimes, which would smooth peaks and dips, are left out.", "A reflectance is a flat surface's at normal incidence, and the colour is that of its mirror reflection in daylight. They and ε are means over polarisations. The film is free-standing and has that mean ε, and the sunlight is AM1.5G. The sphere is far smaller than the wavelength, and a value for a range is a mean over photon energy.", "The lowest plasmon is taken as the first energy at which ε₁ rises through zero with an ε₂ under 2, or under 5 if that zero is sharp. The strongest peak of energy loss can lie far higher. Over 8 eV ε₁ often grazes zero, so the plasmon can be many eV wide, and another zero could have counted. Its energy hasn't been tested against measurement."], "values": {"unscreened_plasma_energy_of_free_electrons_eV": 5.02, "least_unscreened_plasma_energy_over_polarisations_eV": 3.32, "polarisation_of_plasmon_and_onset": "across c", "lowest_plasmon_eV": 13.41, "interband_onset_eV": null, "reflectance_percent": {"450 nm": 60, "550 nm": 58, "633 nm": 60, "650 nm": 60}, "permittivity_at_633_nm": {"ε1": -0.54, "ε2": 30}, "interband_ε2": {"0.5 eV": 42, "0.75 eV": 40, "1 eV": 27, "1.25 eV": 21, "1.5 eV": 18, "2 eV": 28, "3 eV": 17, "5 eV": 7.0}, "plasmonic_quality_−ε1/ε2_at_633_nm": 0.02, "colour_CIELAB": {"L*": 81, "a*": 0, "b*": -2, "C*": 2}, "sunlight_absorbed_by_an_opaque_piece_percent": 38, "daylight_through_a_10_nm_film_percent": 16, "width_of_hyperbolic_range_eV": 0.0, "absorption_of_a_small_sphere_in_water_um2_per_um3": {"400 to 700 nm": 12, "700 to 1350 nm": 5.7}, "mean_interband_ε2_from_800_to_2500_nm": 29}, "structure": {"cell": {"a": 4.217, "c": 10.858}, "sites": [["Ca", "2g", 0, 0.5, 0.2426], ["Pd", "1a", 0, 0, 0], ["Ga", "1b", 0.5, 0.5, 0], ["Ga", "1c", 0.5, 0.5, 0.5], ["Ga", "1d", 0, 0, 0.5], ["Ga", "2g", 0, 0.5, 0.6399], ["Ga", "2g", 0, 0.5, 0.868]], "relaxed_in": "r²SCAN", "starting_structure": "a calculated one from the Alexandria database"}, "ground_state": {"method": "r²SCAN", "program": "dft", "energy_above_hull_meV_per_atom": 18, "magnetic_order": "none"}, "notes_on_the_results": {"notes": ["The free electrons' plasma energy is 5.02 eV (5.7 across c and 3.3 along c). The plasmon is given for light polarised across c, where the crystal conducts best. That polarisation's ε₁ first rises through zero at 1.46 eV, but with an ε₂ of 13 that is too damped to count as a plasmon. The lowest zero that is sharp, or has little loss, is the plasmon at 13.41 eV.", "Up to 8 eV, the mean ε₂ of the transitions between bands has a local peak of 31 at 1.9 eV. For light polarised across c, the ε₂ of the transitions between bands is already over 1 at 0.3 eV, the lowest energy that is looked at, so no onset is given. A clear window, in which it stays under 1 just above the plasmon, is looked for only where the plasmon lies under 5 eV.", "At 633 nm, by axis, ε is −0.96 + 33i across c and 0.30 + 25i along c. Depending on the polarisation, it reflects 62% across c and 57% along c, a contrast of 5 points.", "Between 0.5 and 5 eV, a small sphere of it in water absorbs with its most prominent peak at 1.44 eV, where its cross-section for each volume is 9.2 μm² per μm³ and ε is −1.0 + 13i for the polarisation that absorbs most. By 5 eV that cross-section has risen further, to 77. The sphere's plasmon needs ε₁ near −3.5 and a small ε₂.", "From 0.83 eV to 1.45 eV, ε₁ is negative for one polarisation and positive for another, and that is the widest of several such stretches. But to count as hyperbolic it has to be larger in size than ε₂ in both, and no such range is 0.05 eV wide. Within that stretch it comes nearest at 1.42 eV, where ε is −2.1 + 13i across c and 4.9 + 30i along c."]}, "run_times": {"this_property": ["r²SCAN single point with independent-particle optics (10 atoms, 300 k-points, 75-point k-mesh for the optics, 138 bands, k·p interpolation between the k-points): 71 s on 4 vCPUs (AMD EPYC)."]}}